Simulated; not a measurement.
{"formula": "K2Pd3S4", "space_group": "Fddd", "property": "infrared spectrum", "method": {"name": "r²SCAN, from the harmonic vibrations at Γ and the Born charges", "program": "dft", "known_error": "In our tests of r²SCAN on 200 measured infrared and Raman lines of 41 crystals, half of the frequencies were within 1.6% and nine in ten within 7%, soft ones worst, but no intensity was compared with a measurement."}, "notes": ["By symmetry, the optical modes are 5Ag + 6B1g + 8B2g + 8B3g, seen in Raman spectra alone; 5B1u + 7B2u + 7B3u, seen in infrared spectra alone; and 5Au, seen in neither.", "Only a few kinds of bond are examined in naming a mode's motion, so it may also stretch others.", "The lines are at their harmonic, transverse frequencies. Stability away from Γ wasn't calculated. Intensities are areas, averaged over directions and for a mole of the formula as it's written. A relative one has the largest as 100, and is null where symmetry forbids the line. Brackets give the direction of the field that is absorbed. Only the main shares of the kinetic energy are given.", "The remaining notes are on the crystal's structure and ground state.", "The gap in r²SCAN is typically 20 to 30% too narrow, by our tests."], "caution": "Some of these results are doubtful; see the notes after them.", "structure": {"origin_choice": 2, "cell": {"a": 6.12, "b": 10.704, "c": 25.839}, "sites": [["K", "16g", 0.125, 0.125, 0.5467], ["Pd", "8a", 0.125, 0.125, 0.125], ["Pd", "16g", 0.125, 0.125, 0.3742], ["S", "32h", 0.1192, 0.2912, 0.0651]], "relaxed_in": "r²SCAN", "starting_structure": "a calculated one from the Materials Project"}, "values": {"infrared_active_lines": 19, "strongest_line_cm-1": 294, "its_intensity_km_per_mol": 141, "total_intensity_km_per_mol": 787, "highest_polar_longitudinal_frequency_cm-1": 315, "lines": [{"frequency_cm-1": 26, "symmetry": "B2g", "relative_intensity": null, "raman_active": true, "kinetic_energy": "Pd 69%, S 27%"}, {"frequency_cm-1": 27, "symmetry": "B3g", "relative_intensity": null, "raman_active": true, "kinetic_energy": "Pd 65%, S 24%"}, {"frequency_cm-1": 45, "symmetry": "B1g", "relative_intensity": null, "raman_active": true, "kinetic_energy": "Pd 74%, S 25%"}, {"frequency_cm-1": 63, "symmetry": "B2g", "relative_intensity": null, "raman_active": true, "kinetic_energy": "K 97%"}, {"frequency_cm-1": 64, "symmetry": "B3u (∥ a)", "relative_intensity": 0, "raman_active": false, "kinetic_energy": "K 100%"}, {"frequency_cm-1": 65, "symmetry": "B3g", "relative_intensity": null, "raman_active": true, "kinetic_energy": "K 90%"}, {"frequency_cm-1": 69, "symmetry": "B2u (∥ b)", "relative_intensity": 23, "raman_active": false, "kinetic_energy": "K 95%"}, {"frequency_cm-1": 72, "symmetry": "B2u (∥ b)", "relative_intensity": 54, "raman_active": false, "kinetic_energy": "K 90%"}, {"frequency_cm-1": 78, "symmetry": "B3u (∥ a)", "relative_intensity": 86, "raman_active": false, "kinetic_energy": "K 84%"}, {"frequency_cm-1": 85, "symmetry": "B3u (∥ a)", "relative_intensity": 0, "raman_active": false, "kinetic_energy": "Pd 100%"}, {"frequency_cm-1": 85, "symmetry": "B3g", "relative_intensity": null, "raman_active": true, "kinetic_energy": "Pd 99%"}, {"frequency_cm-1": 87, "symmetry": "B1u (∥ c)", "relative_intensity": 72, "raman_active": false, "kinetic_energy": "K 84%"}, {"frequency_cm-1": 95, "symmetry": "B3g", "relative_intensity": null, "raman_active": true, "kinetic_energy": "K 98%"}, {"frequency_cm-1": 95, "symmetry": "B2g", "relative_intensity": null, "raman_active": true, "kinetic_energy": "K 97%"}, {"frequency_cm-1": 96, "symmetry": "B1g", "relative_intensity": null, "raman_active": true, "kinetic_energy": "K 99%"}, {"frequency_cm-1": 112, "symmetry": "Ag", "relative_intensity": null, "raman_active": true, "kinetic_energy": "K 96%"}, {"frequency_cm-1": 117, "symmetry": "Au", "relative_intensity": null, "raman_active": false, "kinetic_energy": "K 79%"}, {"frequency_cm-1": 127, "symmetry": "B1g", "relative_intensity": null, "raman_active": true, "kinetic_energy": "Pd 69%, S 31%"}, {"frequency_cm-1": 128, "symmetry": "Au", "relative_intensity": null, "raman_active": false, "kinetic_energy": "Pd 55%, S 25%, K 20%"}, {"frequency_cm-1": 128, "symmetry": "B1u (∥ c)", "relative_intensity": 0, "raman_active": false, "kinetic_energy": "Pd 69%, S 30%"}, {"frequency_cm-1": 129, "symmetry": "Ag", "relative_intensity": null, "raman_active": true, "kinetic_energy": "Pd 67%, S 29%"}, {"frequency_cm-1": 147, "symmetry": "B3u (∥ a)", "relative_intensity": 0, "raman_active": false, "kinetic_energy": "Pd 85%"}, {"frequency_cm-1": 147, "symmetry": "B2u (∥ b)", "relative_intensity": 0, "raman_active": false, "kinetic_energy": "Pd 85%"}, {"frequency_cm-1": 147, "symmetry": "B3g", "relative_intensity": null, "raman_active": true, "kinetic_energy": "Pd 85%"}, {"frequency_cm-1": 148, "symmetry": "B2g", "relative_intensity": null, "raman_active": true, "kinetic_energy": "Pd 85%"}, {"frequency_cm-1": 194, "symmetry": "B2u (∥ b)", "relative_intensity": 0, "raman_active": false, "kinetic_energy": "Pd 61%, S 39%"}, {"frequency_cm-1": 196, "symmetry": "B2g", "relative_intensity": null, "raman_active": true, "kinetic_energy": "Pd 62%, S 38%"}, {"frequency_cm-1": 235, "symmetry": "B3u (∥ a)", "relative_intensity": 0, "raman_active": false, "kinetic_energy": "S 100%", "motion": "stretches Pd–S"}, {"frequency_cm-1": 236, "symmetry": "B3g", "relative_intensity": null, "raman_active": true, "kinetic_energy": "S 100%", "motion": "stretches Pd–S"}, {"frequency_cm-1": 237, "symmetry": "B2u (∥ b)", "relative_intensity": 0, "raman_active": false, "kinetic_energy": "S 100%", "motion": "stretches Pd–S"}, {"frequency_cm-1": 238, "symmetry": "B2g", "relative_intensity": null, "raman_active": true, "kinetic_energy": "S 99%", "motion": "stretches Pd–S"}, {"frequency_cm-1": 249, "symmetry": "B1g", "relative_intensity": null, "raman_active": true, "kinetic_energy": "S 70%, Pd 30%", "motion": "stretches Pd–S"}, {"frequency_cm-1": 250, "symmetry": "B1u (∥ c)", "relative_intensity": 0, "raman_active": false, "kinetic_energy": "S 70%, Pd 30%", "motion": "stretches Pd–S"}, {"frequency_cm-1": 252, "symmetry": "Au", "relative_intensity": null, "raman_active": false, "kinetic_energy": "S 68%, Pd 32%", "motion": "stretches Pd–S"}, {"frequency_cm-1": 254, "symmetry": "Ag", "relative_intensity": null, "raman_active": true, "kinetic_energy": "S 72%, Pd 28%", "motion": "stretches Pd–S"}, {"frequency_cm-1": 276, "symmetry": "Au", "relative_intensity": null, "raman_active": false, "kinetic_energy": "S 99%", "motion": "stretches Pd–S"}, {"frequency_cm-1": 276, "symmetry": "B1u (∥ c)", "relative_intensity": 22, "raman_active": false, "kinetic_energy": "S 97%", "motion": "stretches Pd–S"}, {"frequency_cm-1": 276, "symmetry": "Ag", "relative_intensity": null, "raman_active": true, "kinetic_energy": "S 98%", "motion": "stretches Pd–S"}, {"frequency_cm-1": 279, "symmetry": "B1g", "relative_intensity": null, "raman_active": true, "kinetic_energy": "S 99%", "motion": "stretches Pd–S"}, {"frequency_cm-1": 284, "symmetry": "B3u (∥ a)", "relative_intensity": 12, "raman_active": false, "kinetic_energy": "S 98%", "motion": "stretches Pd–S"}, {"frequency_cm-1": 285, "symmetry": "B3g", "relative_intensity": null, "raman_active": true, "kinetic_energy": "S 93%", "motion": "stretches Pd–S"}, {"frequency_cm-1": 287, "symmetry": "B1u (∥ c)", "relative_intensity": 91, "raman_active": false, "kinetic_energy": "S 73%, Pd 27%", "motion": "stretches Pd–S"}, {"frequency_cm-1": 294, "symmetry": "B2u (∥ b)", "relative_intensity": 100, "raman_active": false, "kinetic_energy": "S 56%, Pd 44%", "motion": "stretches Pd–S"}, {"frequency_cm-1": 295, "symmetry": "B3u (∥ a)", "relative_intensity": 94, "raman_active": false, "kinetic_energy": "S 59%, Pd 41%", "motion": "stretches Pd–S"}, {"frequency_cm-1": 295, "symmetry": "B2g", "relative_intensity": null, "raman_active": true, "kinetic_energy": "S 57%, Pd 43%", "motion": "stretches Pd–S"}, {"frequency_cm-1": 299, "symmetry": "B3g", "relative_intensity": null, "raman_active": true, "kinetic_energy": "S 64%, Pd 36%", "motion": "stretches Pd–S"}, {"frequency_cm-1": 303, "symmetry": "B1g", "relative_intensity": null, "raman_active": true, "kinetic_energy": "S 75%, Pd 25%", "motion": "stretches Pd–S"}, {"frequency_cm-1": 315, "symmetry": "B2u (∥ b)", "relative_intensity": 0, "raman_active": false, "kinetic_energy": "S 61%, Pd 39%", "motion": "stretches Pd–S"}, {"frequency_cm-1": 320, "symmetry": "B2g", "relative_intensity": null, "raman_active": true, "kinetic_energy": "S 63%, Pd 37%", "motion": "stretches Pd–S"}, {"frequency_cm-1": 356, "symmetry": "Au", "relative_intensity": null, "raman_active": false, "kinetic_energy": "S 100%", "motion": "stretches Pd–S"}, {"frequency_cm-1": 359, "symmetry": "Ag", "relative_intensity": null, "raman_active": true, "kinetic_energy": "S 100%", "motion": "stretches Pd–S"}]}, "ground_state": {"method": "r²SCAN", "program": "dft", "energy_above_hull_meV_per_atom": 0, "magnetic_order": "none"}, "notes_on_the_results": {"notes": ["The second strongest line, at 295 cm⁻¹, is 94% as strong as the strongest, so a small error could make them change places.", "The Born charges, as means over directions and each element's atoms, are 1.40 for K, 0.51 for Pd and −1.08 for S. A line's dipole needn't follow from the mean Born charges, since their principal values run from −0.46 to 1.32 for Pd."]}, "run_times": {"this_property": ["r²SCAN DFPT Γ-point phonons, permittivity and Born charges with their ground state (18 atoms, 75 k-points, further k-points of its own for the field's response): 74 s on 16 vCPUs (AMD EPYC)."]}}